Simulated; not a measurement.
{"what": "Modifying a surface, as before an etch: added HCl, on bare GaN(10-10)", "coverage": "6 HCl molecules in the cell, which is 6.1 per nm², or 1 for each (1×1) cell of the unreconstructed face", "series": "The coverage changes, through 1, 2, 3, 4, 6 and 9 in the cell.", "method": "Plane-wave PAW DFT in our DFT code, with a smooth cutoff centred on 570 eV, a Γ-centred 2×2 mesh, a dipole correction, and Gaussian smearing of 0.02 eV, extrapolated to zero. Slabs and gases were relaxed in r²SCAN+rVV10. RPBE, rev-vdW-DF2 and HSE06 are single points on the r²SCAN+rVV10 structures and lattice, and of those only rev-vdW-DF2 has dispersion. The cell keeps the untreated lattice, so a modified layer can be strained. Energies have no zero-point, thermal or spin–orbit terms, and none is a barrier. Each slab's energy had a search for lower electronic states, spin-polarised ones included (a lighter one in HSE06). Each gas is the lowest of a few shapes, in each functional's own lowest spin, which needn't be the measured ground state.", "starting_surface": "Ga₄₈N₄₈, over 98.6 Å². The slab was cut from the bulk crystal, with 4 bilayers and a bare, relaxed back. The lowest 2 are held.", "search": "Basin hopping with short anneals, on the learned potentials PET-MAD-XS and PET-MAD-S (1.6), which have no spin, tried 22,922 structures, with the added atoms on the surface, in its bonds and beneath it. The lowest structures on like materials, from other starting surfaces, at a lower coverage (repeated at other sites), at a neighbouring coverage (after a further search) and with other added elements were also tried here, first on a learned potential. The surface's own atoms could move, but none was added or lost. A structure didn't count if a molecule had come off (but for a hydride that hydrogen bonds hold), if two like added atoms had bonded, if one lay among the held atoms, or if it stood over 6 Å above the starting top. DFT calculated 16 of them and relaxed 2, with PET-MAD-S choosing the optimiser's steps. The lowest in this cell needn't be the real surface's form, nor one that it can reach.", "known_errors": "This surface's values haven't been checked against measurements. On elemental metals, r²SCAN+rVV10 overbound 14 measured adatoms by a mean 12% of their bonds (0.41 eV), and RPBE erred by 5%. Against nine measured enthalpies of reactions among main-group gases, the bare electronic energies were off by a mean 2% (0.16 eV) in r²SCAN+rVV10, 8% in RPBE, 5% in rev-vdW-DF2 and 2% in HSE06. Against four of tungsten's fluorides, which also lack spin–orbit coupling, r²SCAN+rVV10 overbound by a mean 7% (0.9 eV). Removal energies haven't been checked against measurements, and aren't etch rates. They can jump by several eV between coverages, with how well the hole heals. Of about 1,600 whose remaining atoms another calculation also reached, a fifth were over 10% lower with the rest in its lowest known form. RPBE's removal energies can be far below the others'. In one test each on Si, TiN and HfO₂, relaxing the slabs in RPBE at its own volume raised them by 1, 5 and 19% (up to 0.65 eV), which closed under a fifth of that difference. A second search, twice as hard and from another seed, ended over 0.05 eV a cell above or below the first in 3 of 78 plain overlayers, and in 33 of 76 rebuilt layers. Those 33 differed by a median 3% of the mean reaction energy (0.04 eV), and four by over 10%. On the same structures and one k-point, VASP differed from our DFT code by a mean 0.7% in both 173 reaction energies (0.01 eV) and 100 removal energies (0.03 eV).", "lowest_structure_in_r²SCAN+rVV10": "The added atoms lie on the surface, and break none of its back bonds. Still whole: 0 of the 6 HCl.", "reaction_energies_eV (negative is downhill)": [{"reaction": "HCl(g) → HCl(surface, split or whole)", "mean_from_the_starting_surface": {"r²SCAN+rVV10": -3.02, "RPBE": -2.26, "rev-vdW-DF2": -2.76, "HSE06": -2.77}, "methods_on_its_sign": "they agree", "mean_from_4_to_6_in_the_cell": {"r²SCAN+rVV10": -2.57, "RPBE": -1.69, "rev-vdW-DF2": -2.32, "HSE06": -2.28}}], "taking_off_an_atom": {"about": "The energy to take one atom of the surface into the gas, alone or with ligands from within 5 Å. PET-MAD-S ranked up to 12 unlike atoms that have enough within that reach, mostly with only their own and the nearest others, and DFT relaxed what the easiest of those left behind. That had no further search, so each value is an upper bound on its reaction's energy in this cell. A lone atom was taken from a modified site. Bonds and moves are net changes, since a like atom can drop into the hole. Only these products were tried.", "from_this_surface": [{"leaves_as": "GaCl₃(g)", "its_unpaired_electrons_in_r²SCAN+rVV10": 0, "energy_eV": {"r²SCAN+rVV10": 6.15, "RPBE": 3.78, "rev-vdW-DF2": 5.6, "HSE06": 5.2}, "methods_on_the_sign": "they agree", "bonds_cut": {"Ga–N": 3, "Ga–Cl": 2}, "its_ligands": "It had 1 of its 3 ligands, and took 2 from other atoms.", "atoms_tried": 2, "largest_move_of_the_rest_Å": 0.55}, {"leaves_as": "NH₃(g)", "its_unpaired_electrons_in_r²SCAN+rVV10": 0, "energy_eV": {"r²SCAN+rVV10": 4.64, "RPBE": 3.58, "rev-vdW-DF2": 4.29, "HSE06": 4.49}, "methods_on_the_sign": "they agree", "bonds_cut": {"Ga–N": 3, "N–H": 2}, "net_bonds_gained_by_the_rest": {"Ga–Cl": 3}, "its_ligands": "It had 1 of its 3 ligands, and took 2 from other atoms.", "atoms_tried": 2, "largest_move_of_the_rest_Å": 4.45}]}, "the_modified_layer": {"about": "All in r²SCAN+rVV10, as means over each group. For the surface's own atoms, two numbers are the values before and after the modification. Bonds are judged by distance. A back bond joins two of the starting surface's atoms, other than H and terminal groups, and counts as broken once it's 25% longer or another atom has gone into it. ICOHP (more negative for a stronger covalent bond, and not a bond energy) and the bond order ICOBI come from our DFT code's own, still provisional projection, and compare only between bonds of the same elements. Bader's charges are left out where their basins are in doubt. Löwdin's depend on the projection, and show only trends.", "added_atoms": [{"atoms": "6 Cl, bonded to 1 Ga", "height_over_those_Å": 2.05, "Bader_charge_e": -0.61, "Löwdin_charge_e": -0.25, "Cl–Ga": {"length_Å": 2.154, "ICOHP_eV": -7.09, "ICOBI": 0.88}}, {"atoms": "6 H, bonded to 1 N", "height_over_those_Å": 0.96, "Bader_charge_e": 0.42, "Löwdin_charge_e": 0.33, "H–N": {"length_Å": 1.026, "ICOHP_eV": -8.62, "ICOBI": 0.83}}], "lowest_and_highest_added_atom_over_the_starting_top_Å": [0.92, 2.09], "mean_distance_to_the_nearest_like_added_atom_Å": {"H": 3.18, "Cl": 3.18}, "the_surface's_atoms": [{"atoms": "6 Ga, bonded to 1 Cl of the added atoms", "rise_Å": 0.29, "Bader_charge_e": [1.55, 1.67], "change_of_Löwdin_charge_e": -0.11, "back_bonds_an_atom": {"before": 3.0, "kept": 3.0}, "kept_back_bonds": {"to": "N", "length_Å": [1.867, 1.945], "ICOHP_eV": [-6.69, -5.46], "ICOBI": [0.85, 0.643]}}, {"atoms": "6 N, bonded to 1 H of the added atoms", "rise_Å": -0.04, "Bader_charge_e": [-1.59, -1.51], "change_of_Löwdin_charge_e": 0.04, "back_bonds_an_atom": {"before": 3.0, "kept": 3.0}, "kept_back_bonds": {"to": "Ga", "length_Å": [1.858, 1.937], "ICOHP_eV": [-7.05, -5.63], "ICOBI": [0.867, 0.651]}}], "broken_back_bonds_in_the_cell": 0}, "levels_eV": {"about": "The edges are the highest filled and lowest empty levels on the mesh, from the vacuum over the top face. The whole slab's are often states of its untreated back, so the upper half's take only levels with a third or more of their weight above about the starting slab's middle, and can jump by 1 eV or more as a level crosses that share. They are a thin slab's, which may be surface states, and aren't the bulk's ionisation energy or electron affinity.", "edges": {"r²SCAN+rVV10": {"before": {"whole_slab": [-5.87, -3.91], "upper_half": [-5.87, -3.91]}, "after": {"whole_slab": [-7.07, -5.36], "upper_half": [-7.07, -4.17]}}, "HSE06": {"before": {"whole_slab": [-6.27, -3.46], "upper_half": [-6.27, -3.46]}, "after": {"whole_slab": [-7.68, -5.09], "upper_half": [-7.68, -3.87]}}}, "rise_of_the_vacuum_level_over_the_held_atoms'_potential": {"r²SCAN+rVV10": 1.66, "RPBE": 1.69, "rev-vdW-DF2": 1.5, "HSE06": 1.84}}, "other_structures": {"others_that_r²SCAN+rVV10_relaxed_to_within_0.01_to_0.2_eV_a_cell": 0, "some_with_other_sites_or_bonds (which needn't be the next lowest)": [{"r²SCAN+rVV10_energy_above_this_one_eV_a_cell": 1.38, "added_atoms": "6 Cl bonded to 1 Ga; 6 H bonded to 1 N. Broken bonds of the surface's own: 2. New ones: 2."}]}, "structure": {"about": "Relaxed in r²SCAN+rVV10, in Cartesian Å, and without its 48 deepest atoms.", "cell": [[10.845, 0.0, 0.0], [-4.937, 9.095, 0.0], [0.0, 0.0, 29.0]], "added": ["Cl 0.81 8.49 13.22", "Cl 0.49 2.42 13.22", "Cl 6.08 5.45 13.22", "Cl 3.28 3.94 13.22", "Cl -1.98 6.97 13.22", "Cl 8.55 0.90 13.22", "H 7.13 3.51 12.06", "H 1.55 0.48 12.06", "H 1.87 6.54 12.06", "H 4.34 2.00 12.05", "H -0.92 5.03 12.05", "H 4.66 8.06 12.05"], "others": ["Ga -2.30 7.56 11.17", "Ga 8.23 1.50 11.17", "Ga 2.96 4.53 11.17", "Ga 5.76 6.04 11.17", "Ga 0.17 3.01 11.17", "Ga 0.50 9.07 11.17", "N 7.30 3.20 11.09", "N 1.72 0.17 11.09", "N 2.04 6.23 11.09", "N -0.75 4.72 11.09", "N 4.51 1.69 11.09", "N 4.83 7.75 11.09", "Ga -2.48 4.57 10.23", "Ga 5.57 3.05 10.23", "Ga 2.78 1.54 10.23", "Ga 0.31 6.08 10.23", "Ga 3.10 7.60 10.23", "Ga -0.01 0.02 10.23", "N 7.12 0.20 10.23", "N 1.86 3.23 10.23", "N 4.65 4.75 10.23", "N -3.40 6.26 10.23", "N -0.61 7.78 10.23", "N -0.93 1.72 10.23", "N 5.88 2.48 8.40", "N -2.17 3.99 8.40", "N -4.64 8.54 8.40", "N 3.09 0.96 8.40", "N 0.62 5.51 8.40", "N 3.42 7.03 8.40", "Ga 6.82 0.76 8.39", "Ga -3.71 6.83 8.39", "Ga 9.61 2.28 8.39", "Ga 1.56 3.79 8.39", "Ga 4.35 5.31 8.39", "Ga -0.91 8.34 8.39", "Ga 6.97 3.80 7.49", "Ga 4.18 2.29 7.49", "Ga -1.08 5.32 7.49", "Ga 1.71 6.83 7.49", "Ga 4.51 8.35 7.49", "Ga 1.39 0.77 7.49", "N 0.78 8.54 7.48", "N 0.46 2.48 7.48", "N 6.04 5.51 7.48", "N -2.01 7.03 7.48", "N 8.51 0.96 7.48", "N 3.25 4.00 7.48"]}, "beyond_DFT": {"method": "The RPA is exact exchange and the random-phase approximation's correlation on PBEsol's orbitals, in our DFT code, as single points without spin on the r²SCAN+rVV10 structures, and rSE adds renormalised single excitations. The slabs have one shifted k-point, or 2×2 where that needed a large correction, and 10 Å or more of vacuum, and the response a cutoff of 200 eV, with our DFT code's own corrections for the mesh and that cutoff. A 2×2 mesh moved three such energies by at most 2%, and six with large corrections by 1 to 22% (about 0.02 eV at most). 400 eV moved three on Si(100) by about 1%. These values haven't been checked against measurements.", "k_mesh": "1×1", "reaction": "HCl(g) → HCl(surface, split or whole)", "mean_from_the_starting_surface_eV": {"RPA": -2.84, "RPA+rSE": -2.85}}, "run_times": ["r²SCAN+rVV10 relaxation of the starting surface in our DFT code, with other functionals' single points (96 atoms): 776 s on 16 vCPUs (AMD EPYC).", "r²SCAN+rVV10 relaxations of a gas in our DFT code, with other functionals' single points, 3 runs (2 to 4 atoms): 56 to 291 s each on 8 vCPUs (AMD EPYC).", "relaxations with the treatment undone, on the learned potential PET-MAD-S (1.6): 45 s on 16 vCPUs (Intel Xeon).", "HSE06 single points in our DFT code, from r²SCAN+rVV10's states, 2 runs (96 to 108 atoms): 29 to 97 s each on one H100.", "basin hopping on the learned potentials PET-MAD-XS and PET-MAD-S (1.6), 3 runs (108 atoms): 2,453 to 3,143 s each on 16 vCPUs (AMD EPYC).", "r²SCAN+rVV10 relaxations of a coverage's candidates in our DFT code, with other functionals' single points (108 atoms): 1,167 s on 16 vCPUs (AMD EPYC).", "relaxations with a learned potential, and not DFT, 3 runs (108 atoms): 1 s each on one shared H100.", "r²SCAN+rVV10 relaxations of the surfaces that products leave behind, in our DFT code, with other functionals' single points (104 atoms): 1,160 s on 16 vCPUs (AMD EPYC).", "the RPA on PBEsol's orbitals, in our DFT code, 3 runs (2 to 108 atoms): 12 to 42 s each on one H100."]}